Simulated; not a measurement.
{"formula": "Mg4Pd4Pt5", "space_group": "I4/m", "property": "relaxed structure and formation energy", "method": {"name": "r²SCAN", "program": "our DFT code", "known_error": "On alloys and other crystals with few anions or none in our tests, it missed measured formation enthalpies by 0.05 eV per atom and volumes by 1.5% on average. Its competing phases and elements may have used any of our builds. Put on one zero, their energies agreed within 0.13 meV per atom in nine of ten, but about one magnetic run in fifty ended in another state."}, "notes": ["A learned potential took the relaxation's first steps, and DFT finished it. No distortion of lower symmetry was looked for, except any that an order of spins or orbitals brings, so the crystal may be unstable against one.", "The values with spin–orbit coupling rest on a further run, with no atom moved. All the others leave it out. In our tests on six compounds, our DFT code and VASP differed by 0.01 eV per atom on average in the coupling's effect on the formation energy.", "The hull is built from a list of measured and predicted phases of these elements, in the same method. Most of those were relaxed by a learned potential and then loosely by DFT, which in a few left the potential's cell as it was.", "In our tests the cohesive energies of 22 transition metals missed by 0.4 eV per atom on average, and a compound carries its elements' errors in proportion.", "The states at the Fermi level are averaged over about 0.1 eV.", "A label such as Pt1 counts that element's sites, in the structure's order.", "The formation energy is relative to hcp Mg, fcc Pd (ferromagnetic in r²SCAN, unlike the real metal; the moments lower that metal by about 10 meV per Pd atom) and fcc Pt.", "Our list of phases has no other structure of this formula, so none was compared."], "values": {"formation_energy_eV_per_atom": -0.605, "energy_above_hull_meV_per_atom": 25, "cohesive_energy_eV_per_atom": 4.58, "band_gap_eV": 0.0, "states_at_fermi_level_per_eV_per_atom": 0.49, "unenhanced_sommerfeld_coefficient_mJ_per_K2_per_mol_of_atoms": 1.16, "density_g_per_cm3": 12.49, "volume_Å3_per_atom": 15.32, "magnetic_order": "none", "formation_energy_with_spin_orbit_eV_per_atom": -0.583, "band_gap_with_spin_orbit_eV": 0.0, "states_at_fermi_level_with_spin_orbit_per_eV_per_atom": 0.51, "dimensions_of_bonding": 3, "is_polar": false, "nearest_neighbours_Å": {"Mg–Pt": 2.7, "Mg–Pd": 2.74}, "neighbours": {"Mg": "6 Pt at 2.70 to 2.79 Å, 4 Pd (2 at 2.74, 1 at 2.76 and 1 at 2.87 Å) and 2 Mg at 2.98 Å [cuboctahedron]", "Pd": "4 Mg (2 at 2.74, 1 at 2.76 and 1 at 2.87 Å), 3 Pt (1 at 2.76 and 2 at 2.79 Å) and 5 Pd (4 at 2.80 and 1 at 2.82 Å) [cuboctahedron]", "Pt1": "4 Mg at 2.70 Å and 8 Pt at 2.82 Å [cuboctahedron]", "Pt2": "5 Mg (2 at 2.73, 2 at 2.76 and 1 at 2.79 Å), 3 Pd (1 at 2.76 and 2 at 2.79 Å) and 4 Pt (2 at 2.82 and 2 at 2.84 Å) [cuboctahedron]"}, "lowest_mixture_of_other_formulas": [{"formula": "MgPd2", "space_group": "Pnma", "share_of_atoms": 0.462, "formation_energy_eV_per_atom": -0.587, "structure_is_from": "the Materials Project"}, {"formula": "MgPt3", "space_group": "Pm-3m", "share_of_atoms": 0.462, "formation_energy_eV_per_atom": -0.625, "structure_is_from": "the Materials Project"}, {"formula": "MgPt", "space_group": "P4/mmm", "share_of_atoms": 0.077, "formation_energy_eV_per_atom": -0.912, "structure_is_by_analogy": true}], "energy_above_that_mixture_meV_per_atom": 25}, "structure": {"cell": {"a": 10.055, "c": 3.941}, "sites": [["Mg", "8h", 0.1407, 0.2284, 0], ["Pd", "8h", 0.0836, 0.6127, 0], ["Pt", "2a", 0, 0, 0], ["Pt", "8h", 0.3058, 0.452, 0]], "relaxed_in": "r²SCAN", "before_relaxation": {"source": "a calculated one from the Alexandria database", "space_group": "I4/m", "cell": {"a": 10.131, "c": 3.986}, "sites": [["Mg", "8h", 0.1408, 0.2286, 0], ["Pd", "8h", 0.0841, 0.613, 0], ["Pt", "2a", 0, 0, 0], ["Pt", "8h", 0.3062, 0.4518, 0]]}}, "notes_on_the_results": {"notes": ["No lower state came from starting with parallel or opposed spins."]}, "run_times": {"relaxation_and_ground_state": ["The learned potential PET-MAD, first guess at the structure, which DFT may not use (13 atoms): 9 s on 4 vCPUs (AMD EPYC).", "Our DFT code, r²SCAN single point, 7 runs (13 atoms): from 6 s (160 k-points, light settings) to 23 s (160 k-points, spin-polarised, light settings) on 4 vCPUs (AMD EPYC), summing to 1.8 min.", "Our DFT code, r²SCAN single point, 6 runs: from 10 s (13 atoms, 160 k-points, spin-polarised, light settings) to 58 s (26 atoms, 96 k-points, spin-polarised, light settings) on 16 vCPUs (AMD EPYC), summing to 2.2 min.", "Our DFT code, r²SCAN relaxation (13 atoms, 180 k-points, 5 steps): 9 s on 16 vCPUs (AMD EPYC).", "Our DFT code, r²SCAN single point with band energies (13 atoms, 320 k-points, bands at 166 k-points): 14 s on 16 vCPUs (AMD EPYC).", "Our DFT code, r²SCAN single point with density of states (13 atoms, 162 k-points, 1,296-point k-mesh for the density of states): 13 s on 16 vCPUs (AMD EPYC).", "Our DFT code, r²SCAN+SOC single point with density of states (13 atoms, 162 k-points, 1,296-point k-mesh for the density of states): 42 s on 16 vCPUs (AMD EPYC).", "Together these used 64 vCPU-minutes."]}}